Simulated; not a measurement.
{"formula": "BaInF5", "space_group": "Immm", "property": "band gap under pressure", "method": {"name": "r²SCAN, from cells of slightly less and more volume with the shape and atoms relaxed, at 0 K", "program": "dft", "known_error": "In our tests of r²SCAN on nine mostly stiff crystals without moments, the gap's dE/d ln V was on average 1.0 eV from the measured one and its dE/dP 7 meV per GPa, though a soft crystal's error per GPa can be many times that."}, "notes": ["The remaining notes are on the crystal's structure and ground state.", "The gap of a halide in r²SCAN is typically 25 to 35% too narrow, by our tests."], "caution": "The crystal's structure or ground state is in some doubt; see the notes after the results.", "values": {"gap_slope_with_pressure_meV_per_GPa": 35.2, "gap_slope_with_log_volume_eV": -1.98, "least_direct_gap_slope_with_log_volume_eV": -4.62, "hydrostatic_bulk_modulus_GPa": 56.1}, "structure": {"cell": {"a": 4.28, "b": 7.23, "c": 9.12}, "sites": [["Ba", "2a", 0, 0, 0], ["In", "2c", 0.5, 0.5, 0], ["F", "2d", 0.5, 0, 0.5], ["F", "4h", 0, 0.2887, 0.5], ["F", "4i", 0, 0, 0.2775]], "relaxed_in": "r²SCAN", "starting_structure": "a calculated one from the Alexandria database"}, "ground_state": {"method": "r²SCAN", "program": "dft", "energy_above_hull_meV_per_atom": 81, "band_gap_eV": 5.94, "magnetic_order": "none"}, "notes_on_the_results": {"notes": ["With 2% less and more volume (steps of 0.02 in ln V), and the shape and atoms relaxed, the pressure changes by +1.17 and −1.07 GPa, which is a bulk modulus of 56.1 GPa. Each 1% of volume changes a by 0.16%, b by 0.57% and c by 0.27%.", "The r²SCAN gap changes by +39 meV when squeezed and by −40 meV when stretched, so dE/d ln V is −1.98 eV and dE/dP is 35.2 meV per GPa.", "The least direct gap changes by +93 meV when squeezed and by −92 meV when stretched, so its dE/d ln V is −4.62 eV and its dE/dP is 82.4 meV per GPa.", "The remaining notes are on the crystal's structure and ground state.", "Another structure of this formula, one from the Materials Project in space group P2_1/c, lies 60 meV per atom below the crystal."]}, "run_times": {"this_property": ["r²SCAN relaxation in a fixed cell, 8 runs (7 atoms, 288 k-points): from 4 s (3 steps) to 12 s (2 steps) on 16 vCPUs, summing to 73 s.", "r²SCAN single point with band energies, 3 runs (7 atoms, 72 k-points, bands at 46 k-points): 20 to 21 s each on 4 vCPUs (Intel Xeon), summing to 62 s.", "Together these used 24 vCPU-minutes."]}}